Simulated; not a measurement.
{"formula": "AgCu2PSe4", "space_group": "I-42m", "property": "point defect", "of": {"defect": "interstitial Cu"}, "method": {"name": "r²SCAN supercell at one k-point, searched from several starting structures in PBEsol, corrected for its size, and set against HSE06's band edges", "program": "VASP 6.6.1, with our DFT code for the band edges and the permittivity, and pydefect 0.10.1 for the correction", "known_error": "This sort of defect wasn't checked systematically, but donors' levels deeper than 0.1 eV were 0.4 eV from measured ones on average, and anion vacancies' 0.6 eV; formation energies were 0.5 eV off for Schottky and Frenkel pairs, nearly all in halides, and a like calculation of neutral oxygen vacancies was 0.8 eV off."}, "notes": ["Each charge's spin was chosen in PBEsol, at a k-point that splits degenerate levels, so a higher one may be the true one. Only its likeliest places were calculated, so a lower one may have been missed. Only the nearest neighbours are listed, so longer bonds may be left out.", "The remaining notes are on the crystal's structure and ground state.", "r²SCAN puts Cu's and Ag's filled d levels too high, so such a compound's gap is typically 0.6 to 1.1 eV too narrow, and can close."], "caution": "Some of these results are doubtful; see the notes after them.", "structure": {"cell": {"a": 5.788, "c": 10.389}, "sites": [["Ag", "2a", 0, 0, 0], ["Cu", "4d", 0, 0.5, 0.25], ["P", "2b", 0, 0, 0.5], ["Se", "8i", 0.2214, 0.2214, 0.3693]], "relaxed_in": "r²SCAN", "starting_structure": "a calculated one from the Alexandria database"}, "values": {"host_band_gap_eV": 1.25, "stable_charges": [1, -1], "further_charges_may_be_stable": true, "transition_levels": [{"charges": "+1/-1", "above_valence_band_eV": 1.03, "below_conduction_band_eV": 0.22}], "formation_energy_with_fermi_level_at_valence_band_top_eV": {"+1": 0.65, "0": 1.69, "-1": 2.71}, "formation_energy_with_fermi_level_in_mid_gap_eV": 1.27, "growth_for_these_energies": {"favours_the_defect": "most", "chemical_potentials_from_elements_at_0_K_eV": {"Cu": -0.29}, "in_equilibrium_with": ["solid Ag₂PSe₃ from the Materials Project", "solid Cu₃PSe₄ from the Materials Project", "solid Ag₇PSe₆ from the Materials Project"]}, "opposite_growth": {"chemical_potentials_from_elements_at_0_K_eV": {"Cu": -0.41}, "in_equilibrium_with": ["elemental Se", "solid Ag₂PSe₃ from the Materials Project", "solid Cu₃PSe₄ from the Materials Project"], "adds_to_formation_energy_eV": 0.12}, "capture_of_a_carrier": {"charge_before": -1, "captures": "hole", "zero_phonon_line_eV": 1.02, "relaxation_energy_eV": 0.21, "mean_phonon_energy_meV": 18, "huang_rhys_factor": 12.1, "classical_barrier_to_nonradiative_capture_eV": 0.77, "emission_peak_if_radiative_eV": 0.81, "emission_width_at_300_K_eV": 0.25}}, "ground_state": {"method": "r²SCAN", "program": "our DFT code", "energy_above_hull_meV_per_atom": 0, "magnetic_order": "none"}, "notes_on_the_results": {"notes": ["Charges from +3 to −1 were calculated, in a supercell of 48 atoms whose images lie 10.5 Å apart. There, at one mean-value k-point, away from Γ, VASP relaxed ten defect structures with PBEsol, and then, with r²SCAN, the best at each charge that the defect held. A relaxation stops, often at its first step in the second functional, once it is predicted to gain under 4 meV more in the first or 8 meV in the second, and that gain is counted. One that runs out of steps may have up to 50 meV left. The size correction (after Kumagai and Oba) uses a static permittivity of 12.1 to 12.3 by axis, from our DFT code's perturbation theory with r²SCAN. That functional gives this crystal a direct gap of only 0.53 eV, so the permittivity is a rough one, from a coarse k-mesh that avoids the points of high symmetry.", "Aligned by the mean electrostatic potential, HSE06's valence-band top lies 0.52 eV below r²SCAN's, and its conduction-band bottom 0.21 eV above r²SCAN's, whose gap is 0.53 eV with the supercell's settings. Unless it is said below, a deep level stays put while those edges move, so its depth changes by that edge's shift.", "The level (+1/−1) takes more than one electron at once, but there the charge 0 lies 0.01 eV higher, so near that a negative U isn't shown.", "At a charge of +1, it has 4 Se at 2.53 Å, 2 Cu at 2.59 Å, 2 Ag at 2.80 to 2.84 Å and 2 P at 3.03 Å. At a charge of −1, it has 4 Se at 2.32 to 2.82 Å, 2 Cu at 2.55 to 2.63 Å and 1 Ag at 2.63 Å, and one Ag atom has moved 1.3 Å off its site.", "From its element at 0 K, whatever else that would form, it costs 0.29 eV less.", "At a charge of −1 the defect can capture a hole from the valence-band top, which frees 1.02 eV. The atoms then move, by 5.5 amu^½ Å in mass-weighted distance, and give 0.21 eV to phonons, so the emission peaks at 0.81 eV. By the forces that set off that motion, the phonons' mean energy is 18 meV, and so the Huang–Rhys factor is 12. That makes the band 0.14 eV wide at half its height in the cold, and 0.25 eV at 300 K. The two states' parabolas cross 0.77 eV up, which is the classical barrier to capture without light. Any error in HSE06's gap passes into these energies. This capture is at the level (0/−1), 1.02 eV above the valence-band top and 0.23 eV below the conduction-band bottom. That isn't among the levels above, since the state at a charge of 0 misses being stable by 0.01 eV where it comes nearest. In that state, with one unpaired electron and 44% of the atoms' spin on two Se and one P, it has 4 Se at 2.36 to 2.84 Å, 2 Cu at 2.56 to 2.63 Å and 1 Ag at 2.63 Å, and one Ag atom has moved 1.3 Å off its site. Stiff modes rule the phonons' mean energy, so the Huang–Rhys factor is a lower bound. In our tests in GaN, this method's emission peaks were 0.15 to 0.9 eV too low.", "At a charge of −1 at least one starting structure didn't settle, or rearranged the whole cell, and is left out. Where Cu has a partly filled d or f shell, its levels are less sure, since r²SCAN misplaces such a shell."]}, "run_times": {"this_property": ["Our DFT code, r²SCAN single point (8 atoms, 75 k-points): 7 s on 4 vCPUs (AMD EPYC).", "Our DFT code, HSE06 single point with band energies (8 atoms, 5×5×5 k-mesh, bands at 4 k-points): 80 s on 16 vCPUs (AMD EPYC).", "Our DFT code, r²SCAN single point with band energies (8 atoms, 5×5×5 k-mesh, bands at 4 k-points): 10 s on 4 vCPUs (AMD EPYC).", "Our DFT code, r²SCAN DFPT permittivity and Born charges with their ground state (8 atoms, 75 k-points): 11 min on 4 vCPUs (AMD EPYC).", "Our DFT code, r²SCAN DFPT Γ-point phonons with their ground state (8 atoms, 75 k-points): 11 min on 16 vCPUs (AMD EPYC).", "pydefect, finite-size charge corrections, 11 runs: 2 to 3 s each on 4 vCPUs (AMD EPYC), summing to 26 s.", "Its runs, timed or not, include those on the perfect crystal, and any on an element, but not those behind its hull of competing phases."]}}